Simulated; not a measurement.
{"material": "AlN with Be on 16.7% of the cation sites and Hf on 16.7% of the cation sites, stress-free", "wanted": "its permittivity, stiffness and piezoelectric constants", "series": ["AlN with 8 X on cation sites and 8 Hf on cation sites, in a cell of 48 formula units, stress-free: the element X changes", "AlN with 8 Be on cation sites and 8 X on cation sites, in a cell of 48 formula units, stress-free: the element X changes", "AlN with n Be on cation sites and n Hf on cation sites, in a cell of 48 formula units, stress-free: the number n changes"], "method": "Plane-wave PAW DFT in our DFT code, at 0 K, in a neutral periodic cell of 48 formula units, Al32Be8Hf8N48, with a smooth cutoff centred at 570 eV (510 in HSE06). Structures were searched with the learned potential PET-MAD, and relaxed on the forces of r²SCAN+rVV10. The cations are in one fixed quasi-random arrangement. The cell's a and c are relaxed, and it keeps its hexagonal shape. Values in r²SCAN, PBEsol, LDA and HSE06 are each relaxed again in that functional, on its own lattice. Gaps are between the last filled and the first empty level on four k-points that include Γ, after a search for lower electronic states. Optical permittivities and Born charges are by perturbation theory, on k-points that our DFT code refines. The ions' harmonic response, the stiffness and the Berry phases are by finite differences on the k-point (¼, ¼, ¼), and in HSE06 on those four points.", "definitions": "Permittivities are relative and at fixed strain, stiffnesses are at fixed field, and piezoelectric constants are the proper ones. All are those of one domain, with no part from moving walls, hopping defects or a change of phase. Axis 3 is c, from a cation to the anion that it bonds along c, and the tensors are averaged about it. d33f = e33/C33 and e31f = e31 − e33·C13/C33 are a clamped film's, kt² = e33²/(e33² + ε₀·ε33·C33), and the sound speed is the longitudinal one at open circuit. The effective polar frequency is that at which one vibration with all the Born charges' strength would give the ions' part of the permittivity. The shifts are means along axis 3, for a field or a strain along it, and linearity is tested only there. Coordinations are Hoppe's effective ones.", "known_errors": ["Mean errors of r²SCAN+rVV10 against measurements at room temperature, with marks that were set beforehand: undoped wurtzites' stiffness, 5% on 15 values (mark 10%); undoped wurtzites' piezoelectric constants, 17% on 6 values (mark 20%); undoped wurtzites' static permittivity, 8% on 5 values (mark 15%); AlScN's stiffness, 5% on 14 values (mark 10%) and 8% on 6 changes with doping (mark 50%); AlScN's piezoelectric constants e, 10% on 11 values (mark 20%) and 22% on 2 changes with doping (mark 50%); AlScN's piezoelectric constants d, 13% on 7 values (mark 30%); d33 in wurtzite alloys other than AlScN, 57% on 4 values (mark 30%), which misses; their gain in d33, 37% on 6 changes with doping (mark 50%); AlN alloys' coupling, 36% on 7 values (mark 30%) and 65% on 2 changes with doping (mark 50%), which misses; AlN alloys' sound speed, 6% on 5 values (mark 7%) and 20% on 3 changes with doping (mark 50%); AlN alloys' static permittivity, 19% on 8 values (mark 20%); wurtzites' optical permittivity, 12% on 11 values (mark 10%) and 37% on 5 changes with doping (mark 50%), which misses.", "For AlN and its alloys alone, the sizes were off by these amounts: static permittivity −35 to +15% (9 values); constants e −13 to +24% (14 values); constants d −22 to +28% (9 values); coupling −4 to +94% (7 values); stiffness −16 to +14% (19 values); optical permittivity −6 to −3% (3 values).", "Most alloys' measured values are films' or resonators', and laboratories differ by up to about half, so that error may not all be the method's. Strained films, GaN's piezoelectric constants and hosts other than AlN, GaN and ZnO weren't checked against measurements.", "Against denser k-meshes, in three alloys, the semilocal permittivities, stiffnesses and e33 moved by 0.2% at most, and the shears' e by under 2%.", "In 8 polar cells VASP, along our DFT code's patterns of shifts, differed on average by 12.6% in the ions' part of ε33, 1.2% in e33 and 0.3% in C33.", "In 12 nitride alloys, the standard deviation between two or three quasi-random arrangements was 0 to 8% in e33, 1 to 12% in d33f and 0 to 5% in ε33."], "phases": {"wurtzite": {"static_permittivity_33": {"r²SCAN+rVV10": 14.96, "r²SCAN": 14.54, "PBEsol": 16.04, "LDA": 15.58, "HSE06": 14.44}, "static_permittivity_11": {"r²SCAN+rVV10": 10.21, "r²SCAN": 10.27, "PBEsol": 10.57, "LDA": 10.3, "HSE06": 10.18}, "optical_permittivity_33": {"r²SCAN+rVV10": 5.12, "r²SCAN": 5.09, "PBEsol": 5.63, "LDA": 5.55, "HSE06": 4.93}, "optical_permittivity_11": {"r²SCAN+rVV10": 4.89, "r²SCAN": 4.86, "PBEsol": 5.34, "LDA": 5.28, "HSE06": 4.72}, "e33_C_per_m2": {"r²SCAN+rVV10": 2.44, "r²SCAN": 2.42, "PBEsol": 2.58, "LDA": 2.64, "HSE06": 2.52}, "e31_C_per_m2": {"r²SCAN+rVV10": -0.46, "r²SCAN": -0.46, "PBEsol": -0.58, "LDA": -0.64, "HSE06": -0.49}, "e15_C_per_m2": {"r²SCAN+rVV10": -0.13, "r²SCAN": -0.09, "PBEsol": -0.19, "LDA": -0.21, "HSE06": -0.1}, "d33_pm_per_V": {"r²SCAN+rVV10": 14.0, "r²SCAN": 13.9, "PBEsol": 17.0, "LDA": 16.8, "HSE06": 14.9}, "d31_pm_per_V": {"r²SCAN+rVV10": -5.1, "r²SCAN": -5.0, "PBEsol": -6.3, "LDA": -6.3, "HSE06": -5.4}, "d15_pm_per_V": {"r²SCAN+rVV10": -1.2, "r²SCAN": -0.8, "PBEsol": -1.8, "LDA": -2.0, "HSE06": -0.9}, "d33f_pm_per_V": {"r²SCAN+rVV10": 9.06, "r²SCAN": 9.06, "PBEsol": 10.43, "LDA": 10.18, "HSE06": 9.51}, "e31f_C_per_m2": {"r²SCAN+rVV10": -1.64, "r²SCAN": -1.62, "PBEsol": -1.93, "LDA": -2.03, "HSE06": -1.73}, "thickness_coupling_kt2_percent": {"r²SCAN+rVV10": 14.3, "r²SCAN": 14.6, "PBEsol": 15.9, "LDA": 16.3, "HSE06": 15.8}, "C33_GPa": {"r²SCAN+rVV10": 269, "r²SCAN": 268, "PBEsol": 247, "LDA": 259, "HSE06": 266}, "C11_GPa": {"r²SCAN+rVV10": 313, "r²SCAN": 310, "PBEsol": 301, "LDA": 317, "HSE06": 309}, "C12_GPa": {"r²SCAN+rVV10": 140, "r²SCAN": 135, "PBEsol": 140, "LDA": 149, "HSE06": 137}, "C13_GPa": {"r²SCAN+rVV10": 131, "r²SCAN": 128, "PBEsol": 129, "LDA": 136, "HSE06": 130}, "C44_GPa": {"r²SCAN+rVV10": 110, "r²SCAN": 109, "PBEsol": 101, "LDA": 106, "HSE06": 111}, "sound_speed_along_c_km_per_s": {"r²SCAN+rVV10": 7.97, "r²SCAN": 7.98, "PBEsol": 7.72, "LDA": 7.83, "HSE06": 7.99}, "gap_eV": {"r²SCAN+rVV10": 2.91, "r²SCAN": 2.95, "PBEsol": 2.46, "LDA": 2.39, "HSE06": 3.74}, "lattice_constants_A": {"r²SCAN+rVV10": [3.166, 4.897], "r²SCAN": [3.17, 4.907], "PBEsol": [3.172, 4.89], "LDA": [3.147, 4.848], "HSE06": [3.171, 4.886]}, "what_explains_them_in_r²SCAN+rVV10": {"c_over_a": 1.547, "mean_u": 0.3905, "least_and_most_buckling_of_a_column_A": [0.32, 0.7], "volume_per_cation_site_A3": 21.25, "density_g_per_cm3": 4.941, "by_element": {"Al": {"coordination": 4.0, "bond_A": 1.893, "bader_charge_e": 2.5, "born_charge_11_33_e": [2.61, 2.77], "shift_against_N_pm_per_MV_per_cm": 0.29, "shift_against_N_pm_per_percent_of_strain": 1.1}, "Be": {"coordination": 3.6, "bond_A": 1.809, "bader_charge_e": 1.73, "born_charge_11_33_e": [1.85, 1.88], "shift_against_N_pm_per_MV_per_cm": 0.5, "shift_against_N_pm_per_percent_of_strain": 0.2}, "Hf": {"coordination": 4.1, "bond_A": 2.042, "bader_charge_e": 2.33, "born_charge_11_33_e": [3.57, 4.26], "shift_against_N_pm_per_MV_per_cm": 0.65, "shift_against_N_pm_per_percent_of_strain": 2.55}, "N": {"coordination": 3.9, "bond_A": 1.901, "bader_charge_e": -2.34, "born_charge_11_33_e": [-2.64, -2.87]}}, "largest_shear_stress_that_the_held_shape_leaves_GPa": 0.8, "effective_polar_frequency_11_33_per_cm": [573, 454], "ions'_part_of_the_permittivity_33": {"linear": 9.84, "between fields of ±1 MV/cm": 10.02}, "with_the_ions_clamped": {"e33_C_per_m2": -0.48, "C33_GPa": 434}, "ions'_part_of_e33_C_per_m2": {"linear": 2.92, "between strains of ±0.5%": 2.92}}}}, "changes": {"from": "AlN, stress-free", "the wurtzite phase's static permittivity along c": {"r²SCAN+rVV10": 5.81, "r²SCAN": 5.37, "PBEsol": 6.25, "LDA": 6.05, "HSE06": 5.29, "methods_agree_on_the_sign": "yes"}, "the wurtzite phase's e33, in C/m²": {"r²SCAN+rVV10": 0.93, "r²SCAN": 0.96, "PBEsol": 0.99, "LDA": 1.0, "HSE06": 0.99, "methods_agree_on_the_sign": "yes"}, "the wurtzite phase's d33 with its plane clamped, in pm/V": {"r²SCAN+rVV10": 5.14, "r²SCAN": 5.25, "PBEsol": 5.95, "LDA": 5.75, "HSE06": 5.49, "methods_agree_on_the_sign": "yes"}, "the wurtzite phase's thickness coupling kt², in %": {"r²SCAN+rVV10": 7.5, "r²SCAN": 8.2, "PBEsol": 8.3, "LDA": 8.4, "HSE06": 8.7, "methods_agree_on_the_sign": "yes"}, "the wurtzite phase's C33, in GPa": {"r²SCAN+rVV10": -115, "r²SCAN": -116, "PBEsol": -107, "LDA": -112, "HSE06": -115, "methods_agree_on_the_sign": "yes"}}, "r²SCAN+rVV10_structure_of_the_wurtzite_phase": {"cell_A": [[9.498, 0.0, 0.0], [0.0, 10.967, 0.0], [0.0, 0.0, 9.794]], "fractional_positions": {"Al": "0.9900 0.0037 0.9994; 0.1681 0.2392 0.0032; 0.0051 0.1651 0.2523; 0.9935 0.0037 0.5014; 0.1693 0.2401 0.5031; 0.0030 0.1685 0.7510; 0.1783 0.4078 0.7493; 0.0003 0.6733 0.2516; 0.1670 0.9313 0.2474; 0.0011 0.4955 0.5105; 0.9856 0.6694 0.7493; 0.1707 0.9423 0.7516; 0.3313 0.1651 0.2526; 0.4978 0.3996 0.2486; 0.5002 0.2399 0.5187; 0.3392 0.4906 0.9972; 0.5068 0.7667 0.9871; 0.4938 0.9321 0.2493; 0.5045 0.7614 0.5119; 0.4913 0.9265 0.7550; 0.8299 0.2351 0.9974; 0.6622 0.1571 0.2504; 0.6629 0.9972 0.4987; 0.8316 0.2436 0.5057; 0.6701 0.1576 0.7479; 0.8243 0.4107 0.7495; 0.6593 0.5032 0.9874; 0.8331 0.9242 0.2435; 0.6664 0.4995 0.5143; 0.8287 0.7548 0.5024; 0.6632 0.6692 0.7594; 0.8272 0.9178 0.7604", "Be": "0.1750 0.4009 0.2573; 0.3357 0.0060 0.0032; 0.3436 0.0136 0.5111; 0.3234 0.1584 0.7531; 0.5054 0.4149 0.7577; 0.3578 0.6551 0.7644; 0.6659 0.9925 0.0038; 0.8284 0.7638 0.0010", "Hf": "0.0017 0.4971 0.9866; 0.1636 0.7629 0.9650; 0.1719 0.7621 0.5152; 0.4978 0.2378 0.9671; 0.3301 0.6650 0.2242; 0.3385 0.4938 0.4999; 0.8363 0.4110 0.2491; 0.6692 0.6733 0.2336", "N": "0.9990 0.0049 0.1926; 0.1649 0.2531 0.1972; 0.9968 0.1678 0.4443; 0.1568 0.4095 0.4416; 0.9936 0.0028 0.6943; 0.1698 0.2462 0.6935; 0.9985 0.1697 0.9435; 0.1811 0.4057 0.9402; 0.0115 0.5076 0.1956; 0.1546 0.7625 0.1901; 0.9958 0.6637 0.4494; 0.1622 0.9300 0.4417; 0.9998 0.4976 0.7081; 0.1612 0.7577 0.7256; 0.9766 0.6738 0.9400; 0.1659 0.9408 0.9429; 0.3297 0.0055 0.1865; 0.5012 0.2414 0.1874; 0.3376 0.1663 0.4453; 0.5172 0.4046 0.4423; 0.3336 0.0091 0.6842; 0.5032 0.2520 0.7139; 0.3174 0.1528 0.9344; 0.5010 0.4234 0.9349; 0.3306 0.4794 0.1988; 0.4983 0.7691 0.1838; 0.3457 0.6735 0.4368; 0.4944 0.9204 0.4442; 0.3376 0.5054 0.7039; 0.4932 0.7484 0.7047; 0.3463 0.6601 0.9607; 0.4950 0.9283 0.9453; 0.6651 0.9979 0.1909; 0.8321 0.2359 0.1921; 0.6667 0.1645 0.4462; 0.8330 0.4163 0.4576; 0.6650 0.9954 0.6893; 0.8337 0.2479 0.6957; 0.6804 0.1451 0.9392; 0.8192 0.4052 0.9490; 0.6546 0.4913 0.1849; 0.8466 0.7588 0.1890; 0.6645 0.6659 0.4471; 0.8319 0.9164 0.4398; 0.6633 0.5012 0.7044; 0.8259 0.7517 0.6922; 0.6715 0.6725 0.9572; 0.8287 0.9131 0.9508"}}, "run_times": ["one phase's search with PET-MAD, and its r²SCAN+rVV10 relaxations in our DFT code, 2 runs (96 atoms): 214 to 284 s each on 8 vCPUs (AMD EPYC).", "r²SCAN+rVV10 relaxations and responses to fields and strains, for 1 phase, in our DFT code (96 atoms): 706 s on 16 vCPUs (AMD EPYC).", "the phases relaxed again in r²SCAN, in our DFT code, with steps from PET-MAD (96 atoms): 96 s on 8 vCPUs (Intel Xeon).", "r²SCAN relaxations and responses to fields and strains, for 1 phase, in our DFT code (96 atoms): 1,021 s on 16 vCPUs (Intel Xeon).", "the phases relaxed again in PBEsol, in our DFT code, with steps from PET-MAD (96 atoms): 86 s on 8 vCPUs (Intel Xeon).", "PBEsol relaxations and responses to fields and strains, for 1 phase, in our DFT code (96 atoms): 514 s on 16 vCPUs (Intel Xeon).", "the phases relaxed again in LDA, in our DFT code, with steps from PET-MAD (96 atoms): 51 s on 8 vCPUs (Intel Xeon).", "LDA relaxations and responses to fields and strains, for 1 phase, in our DFT code (96 atoms): 406 s on 16 vCPUs (Intel Xeon).", "HSE06 relaxations and responses to fields and strains, for 1 phase, in our DFT code (96 atoms): 8,584 s on 16 vCPUs (Intel Xeon)."]}